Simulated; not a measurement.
{"material": "amorphous Nb₂O₅", "defect": "Sc in place of Nb", "method": "These results are calculated by density functional theory, in the hybrid HSE06 unless a key names another functional. The film is modelled by 6 periodic cells, with no surface, which were chosen from 8 for a low energy and a wide gap. First the learned potential PET-MAD-S 1.6 quenched them from the melt at about 60 K/ps, with springs to keep hot anions from pairing. r²SCAN then aged each by keeping whichever of over 100 local disturbances lowered it, and r²SCAN+rVV10 relaxed it to zero stress. Plain r²SCAN then relaxed its atoms once more. Each site is a random Nb atom of a cell. The film only relaxes about the defect, and isn't melted or annealed with it, so an impurity that was there during growth may be bonded otherwise. Our plane-wave PAW DFT code relaxed each charge at fixed volume and spin, first in r²SCAN (500 eV) from distorted starts and from the neighbouring charges' structures, and then in HSE06 (450 eV) from the best of those, at Γ. Spin–orbit coupling and zero-point motion are left out. Charged cells have Kumagai and Oba's correction, and vertical levels that of Gake et al., both in our own code, with the film's dielectric constants from perturbation theory in r²SCAN, at Γ in one to three of its cells.", "known_error": "In our tests, mostly on vacancies, H and main-group guests in oxides and nitrides, a site's thermodynamic level in HSE06 moved by 0.05 eV in VASP at the same structures (root mean square), by 0.2 in a cell four times as large, and by 0.2 with 60% more starts, which moved a mean of six sites by 0.1. Most hardly moved, and a few by 1 eV or more. Those starts moved HSE06's vertical levels by 0.4 eV, and formation energies in both HSE06 and r²SCAN by 0.2, apart from two sites in Si₃N₄. Where we compared them, HSE06's gaps of such cells lay from about 1.5 eV under measured ones (SiO₂ and AlN) to about 1 over (Nb₂O₅), so whether a level near an edge is in a real film's gap isn't settled.", "check_against_measurements": "In HSE06, eleven vertical levels in amorphous oxides were 0.9 eV from measured absorption, photoemission and detrapping energies (root mean square), which misses our bar of 0.6, though an absorption also has the attraction that these leave out. The error in a change was 1.2 eV, against 2.1 for predicting none. HSE06's thermodynamic levels in two silicate glasses failed against redox potentials in melts: under 80% of pairs were in order, and changes were worse than predicting none. A melt compensates each charge and these cells don't, and the errors follow the defect's charge, by about 1 eV for each unit.", "warnings": ["Some of these results are doubtful; see the notes after them."], "definitions": "A level is the Fermi level at which two relaxed charges are equal in energy, whatever barrier lies between them. A vertical level keeps the atoms of its first charge, and has no attraction between electron and hole. Each method's edges are its own highest filled and lowest empty levels of the same cell with nothing added. They can be tail states, and they and the film's own traps can lie on the miscoordinated atoms that a fast quench leaves. U is the level at which a charge gains an electron less that at which it loses one. It is given only at sites where every carrier is on or beside the defect, and the spin on the Sc changes in both steps with no bond between anions made or broken, so its mean needn't be the difference of the mean levels. A carrier counts as spread if under about half of it lies in a sphere of 15 atoms' volume. So small a cell can't hold a shallow, hydrogen-like state. A state with no unpaired electron is spin-restricted. Each method has its own state of each charge, which is the lowest that it found, except that one with a spread carrier has to be 0.7 eV lower to count, and one with a carrier trapped elsewhere 0.5 eV. Charges that weren't tried can be lower, as the film itself can trap further carriers. A bond is any contact within 0.45 Å of the covalent radii's sum that no third atom bridges at over 80°. Formation energies have the Fermi level at the method's own valence edge, and exchange atoms with hcp Sc and bcc Nb. They leave out what the glass itself gained, where undoing the defect shows a gain. If the Sc held all the change, its formal valence would be the charge plus 5. An atom's spin or share is that in its Voronoi cell.", "charges_tried": ["0", "−1", "−2"], "site": "4 of 6", "place_angstrom": [1.47, 5.82, 3.43], "bonds_of_the_Nb_that_was_there_in_r2scan": "O at 1.87, O at 1.89, O at 1.96, O at 1.97, O at 2.10, O at 2.23 Å", "the_host_cells_atoms_by_number_of_bonds_in_r2scan": {"Nb": {"5": 10, "6": 20}, "O": {"2": 56, "3": 18, "4": 1}}, "structure_before_relaxing_made_from_the_r2scan_host": {"lattice_angstrom": [[11.146, -0.055, -0.08], [-0.055, 11.798, -0.099], [-0.082, -0.099, 11.873]], "positions_angstrom": {"Nb1": [10.47, 2.58, 9.52], "Nb2": [3.68, 3.13, -0.03], "Nb3": [6.65, 0.6, 6.44], "Nb4": [0.26, 9.41, 7.47], "Nb5": [9.34, 5.57, 2.59], "Nb6": [10.39, 7.79, 9.98], "Nb7": [5.37, 7.51, 9.48], "Nb8": [9.34, 8.76, 0.7], "Nb9": [3.93, 10.33, 2.14], "Nb10": [6.55, 10.57, 11.23], "Nb11": [3.1, 10.38, 9.17], "Nb12": [10.72, 11.57, 2.55], "Nb13": [5.12, 1.11, 9.78], "Nb14": [1.64, 2.27, 4.47], "Nb15": [2.14, 8.48, 4.59], "Nb16": [8.11, 5.39, 8.42], "Nb17": [1.86, 1.75, 8.07], "Nb18": [5.87, 4.78, 1.79], "Nb19": [5.63, 8.73, 5.91], "Nb20": [4.78, 4.15, 8.22], "Nb21": [3.64, 6.84, 0.79], "Nb22": [1.7, 0.52, 11.79], "Nb23": [6.46, 5.13, 5.18], "Nb24": [0.69, 5.01, 11.75], "Nb25": [6.64, 7.96, 3.22], "Nb26": [9.17, 11.28, 8.78], "Nb27": [8.69, 2.43, 3.81], "Nb28": [9.97, 0.53, 5.99], "Nb29": [5.19, 1.92, 3.35], "O30": [2.79, 11.34, 1.15], "O31": [0.78, 3.27, 8.57], "O32": [10.88, 1.05, 7.68], "O33": [3.73, 1.15, 11.25], "O34": [7.71, 8.61, 1.93], "O35": [5.5, 10.5, 0.78], "O36": [5.22, 9.15, 3.36], "O37": [7.05, 2.05, 2.93], "O38": [9.3, 6.78, 8.54], "O39": [10.98, 8.51, 11.62], "O40": [3.54, 8.6, 1.35], "O41": [7.61, 10.67, 9.28], "O42": [3.34, 0.56, 8.66], "O43": [4.88, 2.85, 1.57], "O44": [8.71, 8.02, 10.79], "O45": [10.67, 11.26, 4.52], "O46": [3.74, 8.68, 8.97], "O47": [4.46, 7.05, 11.06], "O48": [5.46, 6.65, 2.04], "O49": [0.68, 8.82, 5.71], "O50": [0.25, 0.19, 0.81], "O51": [9.5, 3.63, 2.65], "O52": [5.95, 8.1, 7.56], "O53": [1.2, 4.05, 4.24], "O54": [2.27, 4.12, 11.06], "O55": [5.87, 1.33, 8.02], "O56": [7.53, 4.72, 1.22], "O57": [9.52, 0.96, 10.0], "O58": [4.6, 4.92, 0.31], "O59": [10.79, 3.33, 11.17], "O60": [5.64, 4.2, 3.63], "O61": [5.65, 6.83, 4.95], "O62": [2.4, 6.55, 4.9], "O63": [10.42, 2.09, 4.99], "O64": [6.57, 4.01, 8.55], "O65": [7.74, 6.12, 3.52], "O66": [3.76, 8.74, 5.72], "O67": [7.66, 5.62, 6.64], "O68": [9.22, 3.83, 8.86], "O69": [1.75, 1.43, 6.16], "O70": [8.4, 0.6, 7.42], "O71": [2.17, 2.29, 0.83], "O72": [9.35, 0.8, 2.59], "O73": [4.86, 10.95, 9.82], "O74": [3.19, 3.01, 7.8], "O75": [5.92, 10.69, 6.22], "O76": [4.64, 3.03, 10.05], "O77": [1.69, 10.52, 7.75], "O78": [6.51, 0.75, 10.94], "O79": [1.98, 6.66, 0.03], "O80": [2.07, 10.57, 10.63], "O81": [9.48, 6.91, 1.29], "O82": [2.92, 5.59, 2.27], "O83": [1.12, 1.07, 3.18], "O84": [2.67, 10.02, 3.59], "O85": [4.35, 5.82, 8.65], "O86": [4.84, 0.18, 3.02], "O87": [6.87, 6.36, 9.53], "O88": [1.31, 7.75, 3.05], "O89": [8.31, 10.37, 0.1], "O90": [0.3, 5.17, 1.65], "O91": [8.21, 0.77, 5.09], "O92": [1.15, 1.26, 10.05], "O93": [5.22, 4.37, 6.32], "O94": [7.29, 8.69, 4.86], "O95": [10.28, 9.82, 2.03], "O96": [6.2, 8.87, 10.42], "O97": [3.42, 2.43, 4.03], "O98": [10.58, 6.01, 3.82], "O99": [10.81, 5.98, 10.52], "O100": [10.35, 9.77, 9.21], "O101": [9.87, 10.46, 6.92], "O102": [5.71, 1.64, 5.25], "O103": [7.9, 3.68, 4.92], "O104": [0.57, 7.92, 8.5], "Sc105": [1.47, 5.82, 3.43]}}, "gap_in_hse06_ev": 4.3, "gap_in_r2scan_ev": 3.21, "levels": [{"charges": "0/−1", "above_valence_edge_in_hse06_ev": 2.45, "below_conduction_edge_in_hse06_ev": 1.85, "above_valence_edge_in_r2scan_ev": 1.47, "notes_on_hse06": ["Here the spin changes on the atoms beside the Sc, and hardly on the Sc itself."]}, {"charges": "−1/−2", "above_valence_edge_in_hse06_ev": 1.39, "below_conduction_edge_in_hse06_ev": 2.91, "above_valence_edge_in_r2scan_ev": 0.72, "notes_on_hse06": ["Here the spin changes on the atoms beside the Sc, and hardly on the Sc itself."]}, {"charges": "0/−2", "above_valence_edge_in_hse06_ev": 1.92, "below_conduction_edge_in_hse06_ev": 2.38, "above_valence_edge_in_r2scan_ev": 1.1}], "vertical_levels": [{"from_charge": "−1", "to_charge": "−2", "above_valence_edge_in_hse06_ev": 3.58, "below_conduction_edge_in_hse06_ev": 0.72}], "states_in_hse06": [{"charge": "0", "unpaired_electrons": 0, "carriers": "on or beside the defect", "lowest_of_the_charges_tried_at_fermi_levels": "below 1.92 eV", "formation_energy_in_r2scan_ev": 1.41, "bonds_of_the_added_Sc": "O at 1.96, O at 2.05, O at 2.08, O at 2.09, O at 2.10, O at 2.20 Å", "new_bonds_between_anions": ["O62–O88 at 1.48 Å"], "other_minima": [{"uncorrected_energy_over_this_in_hse06_ev": 0.21, "unpaired_electrons": 0}], "unpaired_electrons_tried_in_either_method": [0, 2], "starts": {"HSE06": 3, "r²SCAN": 23}, "largest_force_ev_per_angstrom": 0.042, "relaxed_positions_of_atoms_that_moved_over_0.15_angstrom": {"Nb1": [10.5, 2.71, 9.65], "Nb5": [9.19, 5.52, 2.44], "Nb9": [4.02, 10.31, 1.95], "Nb15": [2.34, 8.79, 4.63], "Nb24": [0.9, 5.17, 11.85], "Nb25": [6.51, 7.91, 3.17], "Nb26": [9.31, 11.33, 8.76], "O31": [0.64, 3.22, 8.45], "O32": [10.94, 0.78, 7.59], "O34": [7.54, 8.62, 1.92], "O41": [7.77, 10.75, 9.38], "O47": [4.65, 7.07, 11.14], "O48": [5.27, 6.62, 2.1], "O49": [0.84, 8.85, 5.71], "O59": [10.95, 3.49, 11.2], "O62": [2.62, 6.91, 4.0], "O65": [7.49, 6.03, 3.4], "O79": [2.11, 6.85, -0.45], "O81": [9.28, 7.0, 1.29], "O82": [2.37, 5.47, 1.56], "O84": [2.63, 10.2, 3.58], "O88": [1.57, 7.62, 3.22], "O90": [-0.1, 5.22, 1.54], "O98": [10.28, 6.0, 3.76], "O99": [10.88, 6.06, 10.64], "O101": [9.84, 10.31, 6.91], "Sc105": [1.05, 5.59, 3.19]}}, {"charge": "−1", "unpaired_electrons": 1, "carriers": "on or beside the defect", "formation_energy_in_r2scan_ev": 2.88, "correction_included_in_hse06_ev": 0.09, "bonds_of_the_added_Sc": "O at 1.98, O at 2.08, O at 2.11, O at 2.13, O at 2.16, O at 2.18 Å", "atoms_with_most_spin": [{"atom": "O62", "spin": 0.6, "from_the_added_atom_angstrom": 2.1, "bonds": "Nb at 1.94, Sc at 2.08 Å"}, {"atom": "O88", "spin": 0.43, "from_the_added_atom_angstrom": 2.2, "bonds": "Nb at 1.99, Sc at 2.18, Nb at 2.23 Å"}], "other_minima": [{"uncorrected_energy_over_this_in_hse06_ev": 0.9, "unpaired_electrons": 1}], "unpaired_electrons_tried_in_either_method": [1], "starts": {"HSE06": 3, "r²SCAN": 19}, "largest_force_ev_per_angstrom": 0.03, "relaxed_positions_of_atoms_that_moved_over_0.15_angstrom": {"Nb4": [0.28, 9.3, 7.32], "Nb5": [9.36, 5.68, 2.69], "Nb7": [5.23, 7.41, 9.73], "Nb9": [3.97, 10.46, 2.05], "Nb15": [2.41, 8.51, 4.55], "Nb16": [7.97, 5.35, 8.48], "Nb19": [5.7, 8.69, 6.05], "Nb21": [3.43, 6.99, 1.03], "O30": [2.81, 11.53, 1.18], "O31": [0.66, 3.25, 8.45], "O35": [5.53, 10.7, 0.74], "O38": [9.17, 6.71, 8.66], "O40": [3.62, 8.88, 1.13], "O43": [4.72, 2.85, 1.69], "O46": [3.65, 8.6, 9.21], "O47": [4.44, 6.86, 11.29], "O49": [0.86, 8.79, 5.57], "O51": [9.52, 3.75, 2.83], "O53": [1.24, 3.9, 4.32], "O54": [2.4, 4.26, 11.03], "O56": [7.53, 4.81, 1.46], "O58": [5.15, 4.52, 0.0], "O59": [10.83, 3.41, 11.04], "O62": [2.58, 6.58, 4.67], "O65": [7.84, 6.23, 3.7], "O69": [1.66, 1.29, 6.21], "O71": [2.14, 2.41, 0.75], "O76": [4.5, 2.95, 9.87], "O77": [1.73, 10.31, 7.78], "O79": [1.91, 6.82, 0.08], "O82": [3.22, 5.32, 1.91], "O87": [6.74, 6.29, 9.61], "O88": [2.24, 7.54, 2.83], "O90": [0.34, 5.1, 1.52], "O96": [6.09, 8.84, 10.53], "O97": [3.49, 2.35, 4.19], "O98": [10.73, 6.16, 3.71], "O99": [10.93, 6.07, 10.46], "O104": [0.35, 7.79, 8.29], "Sc105": [1.51, 5.52, 3.22]}}, {"charge": "−2", "unpaired_electrons": 0, "lowest_of_the_charges_tried_at_fermi_levels": "above 1.92 eV", "formation_energy_in_r2scan_ev": 3.61, "correction_included_in_hse06_ev": 0.21, "bonds_of_the_added_Sc": "O at 2.02, O at 2.06, O at 2.12, O at 2.16, O at 2.16, O at 2.18 Å", "unpaired_electrons_tried_in_either_method": [0, 2], "starts": {"HSE06": 2, "r²SCAN": 10}, "largest_force_ev_per_angstrom": 0.02, "relaxed_positions_of_atoms_that_moved_over_0.15_angstrom": {"Nb4": [0.28, 9.29, 7.3], "Nb5": [9.38, 5.7, 2.7], "Nb7": [5.2, 7.4, 9.78], "Nb15": [2.35, 8.26, 4.57], "Nb16": [7.96, 5.35, 8.5], "Nb18": [5.76, 4.88, 1.74], "Nb21": [3.37, 7.07, 1.1], "O30": [2.79, 11.53, 1.18], "O31": [0.65, 3.27, 8.46], "O34": [7.83, 8.64, 2.09], "O35": [5.58, 10.75, 0.74], "O36": [5.31, 9.25, 3.27], "O38": [9.16, 6.71, 8.66], "O40": [3.73, 8.92, 1.1], "O43": [4.71, 2.87, 1.69], "O46": [3.63, 8.59, 9.25], "O47": [4.44, 6.85, 11.33], "O49": [0.81, 8.79, 5.56], "O51": [9.52, 3.76, 2.81], "O52": [5.86, 8.1, 7.69], "O53": [1.22, 3.87, 4.27], "O54": [2.41, 4.26, 11.03], "O56": [7.49, 4.86, 1.48], "O58": [5.18, 4.49, -0.01], "O65": [7.87, 6.24, 3.73], "O69": [1.66, 1.31, 6.22], "O76": [4.5, 2.95, 9.85], "O77": [1.75, 10.29, 7.77], "O79": [1.94, 6.83, 0.04], "O82": [3.3, 5.34, 1.93], "O87": [6.73, 6.28, 9.63], "O88": [2.2, 7.55, 2.73], "O90": [0.42, 5.11, 1.54], "O96": [6.08, 8.84, 10.56], "O97": [3.5, 2.37, 4.2], "O98": [10.76, 6.18, 3.7], "O104": [0.35, 7.79, 8.29], "Sc105": [1.61, 5.58, 3.28]}}], "notes_on_the_results": {"warnings": ["A later check found that this learned potential's quench tends to leave Nb₂O₅ too open. We haven't tested how that affects the defects."]}}